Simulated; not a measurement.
{"formula": "Nb5W5Mo2", "space_group": "C2/m", "property": "plasma frequency and Fermi velocity", "method": {"name": "r²SCAN", "program": "The DFT code and BoltzTraP2 26.3.1", "known_error": "In our tests on 28 metals, its plasma frequencies missed the measured ones by 13% in the median and were mostly too high, most of all in the magnets Fe and FeSn, at 1.7 and 2.6 times the measured."}, "notes": ["BoltzTraP2 interpolated the bands from 6282 irreducible k-points. The sums over the Fermi surface are at 300 K, without spin–orbit coupling. The plasma frequency is Drude's, unscreened. All electrons are taken to have one mean free path λ, which isn't calculated. Correlations that make electrons heavier are left out."], "values": {"plasma_frequency_eV": 6.49, "rms_fermi_velocity_1e5_m_per_s": 7.45, "resistivity_times_mean_free_path_1e-16_ohm_m2": 9.22, "lowest_plasma_frequency_eV": 6.14, "highest_plasma_frequency_eV": 6.87, "resistivity_times_mean_free_path_along_best_axis_1e-16_ohm_m2": 8.35, "resistivity_times_mean_free_path_along_worst_axis_1e-16_ohm_m2": 10.2}, "structure": {"cell": {"a": 9.66, "b": 4.546, "c": 9.614, "beta": 109.34}, "sites": [["Nb", "2a", 0, 0, 0], ["Nb", "4i", 0.1639, 0, 0.5001], ["Nb", "4i", 0.2526, 0, 0.2487], ["W", "2d", 0, 0.5, 0.5], ["W", "4i", 0.3317, 0, 0.9966], ["W", "4i", 0.421, 0, 0.7523], ["Mo", "4i", 0.0837, 0, 0.7533]], "relaxed_in": "r²SCAN", "starting_structure": "a calculated one from the Alexandria database"}, "ground_state": {"method": "r²SCAN", "program": "dft", "energy_above_hull_meV_per_atom": 11, "magnetic_order": "none"}, "notes_on_the_results": {"notes": ["The plasma frequency is 6.87 eV along b, 6.43 normal to the bc plane and 6.14 along c, with a root mean square of 6.49. On their own k-mesh, these sums have 0.48 states per eV and atom at the Fermi level.", "The resistivity times λ is 8.35 × 10⁻¹⁶ Ω m² along b, 9.31 at 8° from a and 10.2 at 8° from the normal to the ab plane, with a harmonic mean of 9.22."]}, "run_times": {"this_property": ["r²SCAN single point with band energies, 15 runs (12 atoms, 240 k-points): from 16 s (bands at 116 k-points) to 80 s (bands at 1,047 k-points) on 16 vCPUs, summing to 8.5 min.", "BoltzTraP2, band interpolation and Boltzmann transport, 4 runs (12 atoms): from 9 s (9 bands, 116 irreducible k-points) to 30 s (10 bands, 2,101 irreducible k-points) on 4 vCPUs (AMD EPYC), summing to 60 s.", "BoltzTraP2, band interpolation and Boltzmann transport (12 atoms, 10 bands, 6,282 irreducible k-points): 1.7 min on 32 vCPUs (AMD EPYC).", "Together these used 3.2 vCPU-hours."]}}